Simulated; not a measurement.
{"formula": "Hg3BeTe4", "space_group": "P-43m", "property": "lattice thermal conductivity", "of": {"temperature_K": 600}, "method": {"name": "the phonons' Boltzmann equation with three-phonon, four-phonon and isotope scattering, and wave-like tunnelling between branches, on forces from r²SCAN+rVV10", "program": "The DFT code, phono3py 4.13 and FourPhonon 1.3, with our own scripts for the force constants", "known_error": "In our tests near 300 K, some in PBEsol, crystals that were too anharmonic for this method or had imaginary modes came out at 0.3 to 4 times the measured value."}, "notes": ["Hg and Be are ordered here on sites with like surroundings, over which a real sample may mix them at random. The conductivity is the ordered model's. Scattering by disorder is left out, so the disordered alloy's may be several times lower, above all where it mixes unlike masses.", "Wavevectors q are in the reciprocal axes of the conventional cell.", "The values leave out spin–orbit coupling.", "The remaining notes are on the crystal's structure and ground state.", "The ground state's two gaps alone don't show whether spin–orbit coupling has inverted the bands.", "Without spin–orbit coupling, a narrow gap in r²SCAN+rVV10 of a compound of Sb, Te, Hg or Tl can be too wide as well as too narrow.", "With spin–orbit coupling a gap in r²SCAN+rVV10 is usually too narrow, unless the bands are inverted, so it needn't be nearer the real one than the gap without."], "caution": "Some of these results are doubtful; see the notes after them.", "values": {"conductivity_W_per_m_K": null}, "structure": {"cell": {"a": 6.295}, "sites": [["Hg", "3c", 0, 0.5, 0.5], ["Be", "1a", 0, 0, 0], ["Te", "4e", 0.227, 0.227, 0.227]], "relaxed_in": "r²SCAN+rVV10", "starting_structure": "a calculated one, made by putting other elements into a structure from the Materials Project or the Crystallography Open Database and relaxing it with the learned potential PET-OMat"}, "ground_state": {"method": "r²SCAN+rVV10", "program": "dft", "energy_above_hull_meV_per_atom": 28, "magnetic_order": "none"}, "notes_on_the_results": {"notes": ["The conductivity isn't settled, since in displacements as large as thermal motion's at 600 K the cubic forces are 34.3% of the harmonic ones, and we trust force constants of the lattice at rest only up to 30%. The fitted force constants give no imaginary phonon.", "Its phonons' widths are on average 16.7% of their frequencies, counting none as over 100%, where we trust this perturbation theory only up to 8%. Without four-phonon scattering, whose calculated rates are unsure once they are so high, the mean width would be 10.6%. The solution itself came to 0.37 W/(m K), as a mean over directions. That and the figures below may be far off, and count as no values. In our tests, crystals that were too anharmonic mostly came out at 0.4 to 0.9 times their measured conductivities, but CuI at 4 times. The force constants were fitted to the forces in 78 randomly displaced supercells, with Born charges found by perturbation theory with r²SCAN.", "The heat capacity is 1.31 MJ/(m³ K). In displacements as large as classical thermal motion's, the cubic forces are 34% of the harmonic ones. The strongest bonds set that figure, which says little of a loosely held atom. Over all the modes, most of which carry little heat, the phonons' widths are on average 16.7% of their frequencies, and would be 10.6% without four-phonon scattering. Four-phonon collisions make 49% of the scattering of those that carry the heat.", "Half of the heat is carried by phonons below 21 cm⁻¹, and nine tenths below 59, in a spectrum that reaches 404 and whose widest gap runs from 154 to 384. Half is carried by free paths of over 11 nm, in modes that hold 0.49% of the heat capacity. Half is carried by phonons that are faster than 1.3 km/s, and half by those that live longer than 5.6 ps. These medians follow whichever modes still carry the heat, so more scattering can raise them.", "By frequency, in steps of 10 cm⁻¹ from zero, the shares of the heat are 19, 24, 25, 7, 10, 7 and 5%, with 4% above 70. By branch, counted from the lowest at each wavevector, the first 6 carry 25, 17, 7, 2, 2 and 23%, and the other 18 together 25%.", "These are the 8 modes with the largest shares of the heat on this mesh of 1,331 wavevectors, each with its number of equivalent wavevectors, its frequency, speed and lifetime, and their joint share: branch 6 at q = (1/11, 1/11, 0), ×12, 21 cm⁻¹, 2.7 km/s, 9.8 ps, 7.5%; branch 2 at q = (1/11, 0, 0), ×6, 8 cm⁻¹, 1.5 km/s, 50 ps, 6.7%; branch 1 at q = (1/11, 0, 0), ×6, 8 cm⁻¹, 1.5 km/s, 50 ps, 6.7%; branch 1 at q = (1/11, 1/11, 0), ×12, 7 cm⁻¹, 1.1 km/s, 49 ps, 5.5%; branch 2 at q = (1/11, 1/11, 0), ×12, 12 cm⁻¹, 1.6 km/s, 17 ps, 4.6%; branch 6 at q = (2/11, 1/11, 0), ×24, 30 cm⁻¹, 2.1 km/s, 5.7 ps, 4.0%; branch 1 at q = (2/11, 1/11, 0), ×24, 13 cm⁻¹, 1.3 km/s, 12 ps, 3.3%; branch 6 at q = (1/11, 1/11, 1/11), ×8, 27 cm⁻¹, 2.7 km/s, 6.2 ps, 2.7%. The modes nearest Γ also stand for the longer waves that the mesh misses, so their shares, and those of the lowest frequencies, depend on the mesh. The four-phonon rates are sampled at random, so the lifetime and share of a mode that is scattered mostly that way can be far off.", "It would be the same with one isotope of each element, and the same by relaxation times, which treat every collision as resisting the flow. Tunnelling between modes gives 37% of it, or 0.14 W/(m K), which is left out of the shares of the heat above. Our own correction for the longest sound waves, which phono3py's mesh samples poorly, gives 9% of the conductivity. In grains of 100 nm, whose walls scatter every phonon, it is 0.33 W/(m K), or 89% as much. That includes 0.14 W/(m K) of tunnelling, which was calculated again with the walls' scattering added to the modes' widths. Of the heat in those grains, tunnelling aside, half is carried below 24 cm⁻¹ and nine tenths below 60, and the lowest three branches carry 43%. Tunnelling isn't calculated again for the mean value with one isotope of each element, but is held at 0.14 W/(m K). No value is given without four-phonon scattering, since it came out over three times as high or unphysical, as can happen where a mode has almost no three-phonon decay on the mesh.", "By the fitted force constants, the lowest optical mode at Γ is 15 cm⁻¹, with 75% of its kinetic energy on Hg and 25% on Te; and the lowest mode of the waves that double the cell, at R, is 18 cm⁻¹, with 78% of its kinetic energy on Hg and 22% on Te. Under 40 cm⁻¹ the fit can be off by tens of cm⁻¹, and can hide a weak instability. A mode can be low because its atoms are heavy, so these shares needn't show which atom is held most loosely.", "At 600 K its phonons are strongly damped. Heat then also shifts their frequencies, which is left out, and can change the value by a third or more.", "A separate calculation of its harmonic spectrum, by frozen waves, found no imaginary mode at its own wavevectors."]}, "run_times": {"this_property": ["Drawing of randomly displaced supercells: 1 s on 4 vCPUs (AMD EPYC).", "r²SCAN+rVV10 single point, 70 runs: from 9 s (32 atoms, 6 k-points) to 32 s (40 atoms, 18 k-points) on 16 vCPUs, summing to 17 min.", "r²SCAN+rVV10 single point, 12 runs (24 atoms): from 20 s (2×2×2 k-mesh) to 27 s (9 k-points) on 4 vCPUs (AMD EPYC), summing to 4.5 min.", "r²SCAN DFPT permittivity and Born charges with their ground state (8 atoms, 256 k-points, further k-points of its own for the field's response): 38 s on 16 vCPUs (AMD EPYC).", "phono3py and FourPhonon, phonon Boltzmann transport with three-phonon scattering and randomly sampled four-phonon processes, after a fit of force constants to given forces (8 atoms, 1,331 three-phonon q-points): 53 s on 16 vCPUs (Intel Xeon).", "Together these used 5.2 vCPU-hours."]}}